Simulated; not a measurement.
{"formula": "NH4BeCl3", "space_group": "P1", "property": "spin–orbit splittings at the band edges", "method": {"name": "r²SCAN with spin–orbit coupling", "program": "dft", "known_error": "In our tests on 11 semiconductors with no atom heavier than tellurium, r²SCAN's split-off energies were typically 5% under the measured ones (in Carrier and Wei, arXiv:cond-mat/0403409), while its gaps are usually too narrow, and its spin splittings have had only one test against measurement (Sakano et al., arXiv:1205.3005)."}, "notes": ["The bands, and so the gap, were made self-consistent with spin–orbit coupling, with no atom moved.", "Coordinates of k are in the reciprocal axes of the conventional cell.", "The remaining notes are on the crystal's structure and ground state.", "The gap in r²SCAN+rVV10 is typically 20 to 30% too narrow, by our tests."], "caution": "The crystal's structure or ground state is in some doubt; see the notes after the results.", "values": {"r²SCAN_gap_without_the_coupling_eV": 5.89, "r²SCAN_gap_with_the_coupling_eV": 5.89, "valence_top_at": "near k = (0.5, 0, 0.17)", "conduction_bottom_at": "Γ", "valence_spin_splitting_meV": 1, "valence_spin_splitting_coefficient_α_eV_Å": "under 0.05", "conduction_spin_splitting_meV": 0, "conduction_spin_splitting_coefficient_α_eV_Å": "under 0.05"}, "structure": {"cell": {"a": 5.727, "b": 7.334, "c": 11.663, "alpha": 89.32, "beta": 87.02, "gamma": 89.42}, "sites": [["N", "1a", 0, 0, 0], ["N", "1a", -0.1045, 0.4741, 0.4881], ["N", "1a", 0.4567, 0.9618, 0.2712], ["N", "1a", 0.4401, 0.488, 0.7872], ["H", "1a", -0.0155, 0.9306, 0.0771], ["H", "1a", 0.1449, 0.0805, -0.0003], ["H", "1a", 0.3152, 1.0477, 0.2772], ["H", "1a", 0.0294, 0.5664, 0.4847], ["H", "1a", -0.0984, 0.3983, 0.4141], ["H", "1a", 0.4335, 0.8614, 0.3327], ["H", "1a", 0.606, 1.0349, 0.2842], ["H", "1a", 0.4309, 0.5781, 0.7197], ["H", "1a", 0.4695, 0.9043, 0.1913], ["H", "1a", 0.4289, 0.5605, 0.8626], ["H", "1a", 0.3032, 0.3987, 0.7853], ["H", "1a", 0.5954, 0.4159, 0.782], ["H", "1a", 0.852, 0.0789, -0.0095], ["H", "1a", 0.9141, 0.3874, 0.5568], ["H", "1a", 0.7383, 0.5431, 0.4957], ["H", "1a", 1.0174, -0.092, 0.9338], ["Be", "1a", -0.1649, 0.989, 0.7083], ["Be", "1a", 0.2053, 0.6079, 0.135], ["Be", "1a", 0.4928, 0.9796, 0.5655], ["Be", "1a", 0.7065, 0.3555, 0.1399], ["Cl", "1a", 0.4174, 0.7424, 0.0211], ["Cl", "1a", 0.4443, 0.4813, 0.2392], ["Cl", "1a", 0.3714, 0.2032, 0.4956], ["Cl", "1a", 0.4762, 0.9924, 0.7416], ["Cl", "1a", 0.3895, 0.7275, 0.5176], ["Cl", "1a", 0.5265, 0.2141, 0.0275], ["Cl", "1a", 0.8939, 0.2181, 0.2554], ["Cl", "1a", 0.9699, 0.4763, 0.0364], ["Cl", "1a", 0.8522, 0.9734, 0.5324], ["Cl", "1a", 0.9441, 0.2375, 0.7553], ["Cl", "1a", 0.9562, 0.7601, 0.7758], ["Cl", "1a", 0.9987, 0.7536, 0.2432]], "relaxed_in": "r²SCAN+rVV10", "starting_structure": "a calculated one from the Alexandria database"}, "ground_state": {"method": "r²SCAN+rVV10", "program": "dft", "energy_above_hull_meV_per_atom": 13, "magnetic_order": "none"}, "notes_on_the_results": {"notes": ["Without the coupling, neither edge is a threefold level that lies clear of the other bands, so no split-off energy is given.", "Spins at the valence edge: the band's two branches lie within 1 meV of each other. Near the zone-boundary point k = (0.5, 0, 0) they have no splitting that is linear in k, or one with a coefficient under 0.05 eV Å. The fit gives about 0.025, which is too small to be resolved here.", "Spins at the conduction edge: the band's two branches lie within 1 meV of each other. Near Γ they have no splitting that is linear in k, or one with a coefficient under 0.05 eV Å.", "The remaining notes are on the crystal's structure and ground state.", "The crystal's relaxation moved far from the starting structure."]}, "run_times": {"this_property": ["r²SCAN single point, 2 runs (36 atoms): 9 s (24 k-points) and 13 s (96 k-points) on 16 vCPUs.", "r²SCAN single point with band energies, 2 runs (36 atoms, 24 k-points): 12 s (bands at 14 k-points) and 41 s (bands at 104 k-points) on 16 vCPUs (Intel Xeon).", "r²SCAN+SOC single point with band energies (36 atoms, 24 k-points, with a search for the band edges over many further k-points): 4.2 min on 16 vCPUs (Intel Xeon).", "Together these used 86 vCPU-minutes."]}}